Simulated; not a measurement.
{"formula": "TlBa2AcO5", "space_group": "Cmc2_1", "property": "effective masses", "method": {"name": "r²SCAN without spin–orbit coupling or phonons, as the bare bands' conductivity masses, averaged over each edge's carriers at 300 K", "program": "The DFT code and BoltzTraP2 26.3.1"}, "notes": ["A carrier's mass is the harmonic mean over directions.", "The distance to the next band is the least at one k-point, among the states within 0.1 eV of the edge.", "Spin–orbit coupling on its heavy atoms can change the masses markedly.", "Values are capped at 50 mₑ. A heavier mass is only rough, and the interpolation's noise can make it far too light.", "Coordinates of k are in the reciprocal axes of the conventional cell.", "The remaining notes are on the crystal's structure and ground state.", "The gap in r²SCAN is typically 20 to 30% too narrow, by our tests.", "With spin–orbit coupling a gap in r²SCAN is usually too narrow, so it needn't be nearer the real one than the gap without."], "caution": "Some of these results are doubtful; see the notes after them.", "values": {"electron_mass_mₑ": 0.55, "electron_masses_by_direction_mₑ": {"along a": 0.48, "along b": 0.51, "along c": 0.69}, "electron_density_of_states_mass_mₑ": 0.53, "effective_density_of_conduction_states_at_300_K_per_cm3": 9.7e+18, "conduction_bottom_at": "Γ", "distance_to_the_next_conduction_band_eV": 0.43, "hole_mass_mₑ": 3.0, "hole_masses_by_direction_mₑ": {"along a": 1.4, "along c": 3.4, "along b": "over 50"}, "hole_density_of_states_mass_mₑ": 7.9, "effective_density_of_valence_states_at_300_K_per_cm3": 5.6e+20, "valence_top_at": "zone-boundary point k = (0.5, 0.5, 0.5)", "distance_to_the_next_valence_band_eV": 0.0}, "structure": {"cell": {"a": 3.757, "b": 15.101, "c": 12.506}, "sites": [["Tl", "4a", 0, 0.0039, 0], ["Ba", "4a", 0, 0.3751, 0.2361], ["Ba", "4a", 0, 0.3742, 0.7493], ["Ac", "4a", 0, 0.2612, 0.4829], ["O", "4a", 0, 0.0066, 0.6703], ["O", "4a", 0, 0.1121, 0.4025], ["O", "4a", 0, 0.2186, 0.8484], ["O", "4a", 0, 0.234, 0.117], ["O", "4a", 0, 0.4291, 0.452]], "relaxed_in": "r²SCAN", "starting_structure": "a calculated one from the Alexandria database"}, "ground_state": {"method": "r²SCAN", "program": "dft", "energy_above_hull_meV_per_atom": 38, "magnetic_order": "none"}, "notes_on_the_results": {"notes": ["Holes, whose edge lies at the zone-boundary point k = (0.5, 0.5, 0.5): 1.45 mₑ along a, 3.35 along c and 140 along b, with a harmonic mean of 3.02. Their density-of-states mass, with all bands and valleys, is 7.94 mₑ. Two bands meet at the edge, to within 5 meV."], "on_the_method": {"known_error": "We have no test on bands as narrow as its holes', whose masses depend strongly on the functional, and whose real carriers often hop as small polarons."}}, "run_times": {"this_property": ["r²SCAN single point with band energies, 5 runs (18 atoms, 24 k-points): from 32 s (bands at 48 k-points) to 2.1 min (bands at 320 k-points) on 16 vCPUs (Intel Xeon), summing to 7.2 min.", "r²SCAN single point with band energies (18 atoms, 24 k-points, bands at 1 k-point): 35 s on 4 vCPUs (Intel Xeon).", "BoltzTraP2, band interpolation and Boltzmann transport (18 atoms, 8 bands, 452 irreducible k-points): 7 s on 4 vCPUs (Intel Xeon).", "Together these used 2.0 vCPU-hours."]}}